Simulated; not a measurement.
{"case": "S in place of Ge at the interface of NiGe(010) on Ge(001)", "method": "The results below are calculated by density functional theory, and not measured. Each follows the name of its functional. The learned potential PET-MAD relaxed 255 starting structures. From its lowest and displacements of the best, r²SCAN in our DFT code (PAW, 500 eV, Gaussian smearing of 0.1 eV) relaxed 35 to 0.02 eV/Å on a shifted 3×3 k-mesh, and gave the listed sites' values on 5×5. The slab has a dipole correction. Its two ends are held, at the distance that PET-MAD's relaxation or else the clean cell gave, unless r²SCAN's stress across it was over 0.3 GPa and so reset that. HSE06, also in our DFT code, ran on the whole cell at r²SCAN's structures. Its value is its difference from r²SCAN on 2×2, added to r²SCAN's. Taking that on 2×2 with another shift instead moves the energies and shifts that are given by up to 0.10 eV. For 4 of HSE06's sites our DFT code warned that a state with a gap or unpaired electrons might lie lower, which wasn't pursued. Band edges are the bulk crystal's in the same functional, placed in the cell by the potential at its atoms. For the lower density, only each region's lowest site, and any undistorted rival of a distorted one, were relaxed again by r²SCAN in a wider cell, with spin where they had it and values on 3×3. The meshes leave a change of under about 0.03 eV between the densities unresolved. A site has spin only where a moment is given. Nothing has spin–orbit coupling.", "check_against_measurements": "This method failed its check against measurements: r²SCAN missed 14 segregation and partition energies at silicides and germanides by 0.46 eV (root mean square), against 0.28 eV for guessing zero, though nearly all of those rest on one study each and about half weren't at equilibrium. Its shifts at the lowest site missed 22 measured changes in the effective barrier, mostly at unknown densities of dopant, by 0.26 eV, against 0.29 eV for guessing no change, and had the right sign for only 11 of the 15 that were 0.1 eV or more. No measurement tested the segregation energy from the semiconductor's interior, which site is lowest, the barriers themselves, or any value in HSE06 or at the lower density.", "numerical_checks": "In 24 cases at contacts, r²SCAN single points in VASP came within 0.08 eV of our DFT code's for one segregation energy each and any shift, and a finer k-mesh moved those by up to 0.04 eV. A longer search found no lower site for that energy but for a form of Se in Si that only a dense sheet can take. A slab thinner by a fifth moved four dopants' energies at one contact by up to 0.07 eV from the semiconductor's interior and 0.13 eV from the metal's.", "limits": "This is one ordered interface at 0 K, with one dopant atom in each cell. It has no steps, dislocations, vacancies, clusters or second phases, which can dominate a real sample, and nothing tests whether so much of the dopant would dissolve.", "interface": "Calculated figures here are r²SCAN's, unless another method is named. NiGe (MnP type, space group Pnma, with a = 5.31, b = 3.45 and c = 5.80 Å before straining) is laid with its (010) face on Ge(001), and its [0 0 1] direction along the semiconductor's [1 0 0]. The semiconductor has r²SCAN's own lattice, and the contact is strained to fit it, by −2.2% along that direction and +6.9% across it. This orientation was picked because it fits a small cell, and needn't be the one in which a real film grows. The Ge ends in a plane of 4 Ge. The next plane has 2 Ge, and the one over it 4 Ni and 4 Ge. At the interface, 2 Ge lie off the contact's own sites, and are counted with it. The bonds from the semiconductor to the contact, up to 1.2 times the sum of the covalent radii, are 6 Ge–Ni of 2.45 to 2.54 Å and 4 Ge–Ge of 2.48 to 2.53 Å. The slab has 30 Å of the semiconductor under 16 Å of the contact. The contact's far face is held on the strained crystal's sites, and is bare. Hydrogen closes every bond of the semiconductor's far face. The learned potential PET-MAD searched over where each crystal ends and how the two lie, with single atoms of Ni and Ge added or removed, and r²SCAN relaxed 10 of its lowest structures. The lowest of those was taken. Short anneals with that potential then found no lower arrangement of the same atoms. The search may have missed a lower structure, and kept only abrupt ones, so any mixing or further reaction of the two crystals is left out. The structure wasn't compared with a measured one.", "definitions": "The segregation energy is that of the cell with S on the lowest site found at the interface, less that with it on the lowest found in one side's interior, both in place of Ge. It is negative where the dopant prefers the interface, which reaches from about 3.9 Å under the boundary to 4.3 Å over it. The boundary is the height at which Ge, below, meets NiGe. The energies in sites count from that lowest site at the interface. Every cell is neutral and has one dopant, so in an interior too the dopants form a sheet. Its carriers can pass to the other side, 1 to 2 nm away, so that reference isn't a bulk crystal's at a set Fermi level. The shift is the doped cell's barrier for electrons less the clean cell's, from the electrostatic potential at the deep atoms of each side, so that it includes any band bending in the first 1 to 2 nm. The barrier for holes changes by as much the other way. A barrier lies between the Fermi level and a band edge of bulk Ge, and is negative where the Fermi level is in that band. S was also tried in place of Ni or as an interstitial, with DFT only where the potential put that near the lowest. Sites that replace different atoms are compared at the chemical potentials that the crystals Ge and NiGe set.", "warnings": ["HSE06 had a coarse k-mesh here, on which other contacts' shifts were up to about 0.1 eV off.", "Some of these results are doubtful; see the notes after them."], "dopant_density_in_1e14_per_cm2": 1.55, "segregation_energy_eV": {"from the interior of Ge": {"r2SCAN": -1.86, "HSE06": -1.97}, "from the interior of NiGe": {"r2SCAN": -0.69, "HSE06": -0.88}}, "electron_barrier_shift_eV": {"r2SCAN": 0.01, "HSE06": 0.0}, "lowest_site_at_the_interface": {"relaxed_in": "r2SCAN", "place": "the first atomic layer of NiGe", "sort": "in place of Ge", "height_over_the_boundary_A": 0.3, "neighbours": "1 Ni at 2.25 Å and 2 Ge at 2.35 to 2.40 Å", "replaces_atom": 101}, "partition_energy_eV": {"inside NiGe less inside Ge": {"r2SCAN": -1.17, "HSE06": -1.08}}, "barriers_eV": {"r2SCAN": {"clean": {"for electrons": 0.35, "for holes": 0.01}, "doped": {"for electrons": 0.36, "for holes": 0.0}}, "HSE06": {"clean": {"for electrons": 0.64, "for holes": 0.11}, "doped": {"for electrons": 0.64, "for holes": 0.11}}}, "at_a_lower_density_in_r2SCAN": {"dopant_density_in_1e14_per_cm2": 0.78, "segregation_energy_eV": {"from the interior of Ge": -1.9, "from the interior of NiGe": -0.7}, "electron_barrier_shift_eV": 0.0, "neighbours_at_the_interface": "1 Ni at 2.26 Å and 3 Ge at 2.35 to 2.66 Å"}, "sites": [{"relaxed_in": "r2SCAN", "place": "the interior of Ge", "sort": "in place of Ge", "height_over_the_boundary_A": -16.6, "neighbours": "3 Ge at 2.39 to 2.44 Å", "replaces_atom": 40, "moved_off_that_site_A": 0.9, "counts_as_the_interface": false, "energy_eV": {"r2SCAN": 2.03}, "raises_the_upper_ends_levels_against_the_lowers_by_eV": {"r2SCAN": 0.29}}, {"relaxed_in": "r2SCAN", "place": "the interior of Ge", "sort": "in place of Ge", "height_over_the_boundary_A": -16.0, "neighbours": "4 Ge at 2.54 to 2.57 Å", "replaces_atom": 40, "counts_as_the_interface": false, "energy_eV": {"r2SCAN": 1.86, "HSE06": 1.97}, "raises_the_upper_ends_levels_against_the_lowers_by_eV": {"r2SCAN": 0.59}}, {"relaxed_in": "r2SCAN", "place": "the seventh atomic layer of Ge", "sort": "in place of Ge", "height_over_the_boundary_A": -8.9, "neighbours": "4 Ge at 2.51 to 2.61 Å", "replaces_atom": 45, "counts_as_the_interface": false, "energy_eV": {"r2SCAN": 1.75}, "raises_the_upper_ends_levels_against_the_lowers_by_eV": {"r2SCAN": 0.52}}, {"relaxed_in": "r2SCAN", "place": "the third atomic layer of Ge", "sort": "in place of Ge", "height_over_the_boundary_A": -3.4, "neighbours": "3 Ge at 2.38 to 2.51 Å", "replaces_atom": 82, "counts_as_the_interface": true, "energy_eV": {"r2SCAN": 1.14, "HSE06": 1.09}, "electron_barrier_shift_eV": {"r2SCAN": -0.43, "HSE06": -0.54}}, {"relaxed_in": "r2SCAN", "place": "the second atomic layer of Ge", "sort": "in place of Ge", "height_over_the_boundary_A": -2.1, "neighbours": "2 Ge at 2.33 to 2.34 Å", "replaces_atom": 77, "largest_move_of_another_atom_A": 0.9, "counts_as_the_interface": true, "energy_eV": {"r2SCAN": 0.5}, "electron_barrier_shift_eV": {"r2SCAN": -0.23}}, {"relaxed_in": "r2SCAN", "place": "the first atomic layer of Ge", "sort": "in place of Ge", "height_over_the_boundary_A": -0.9, "neighbours": "3 Ge at 2.35 to 2.40 Å", "replaces_atom": 78, "moved_off_that_site_A": 0.7, "counts_as_the_interface": true, "energy_eV": {"r2SCAN": 0.53}, "electron_barrier_shift_eV": {"r2SCAN": -0.23}}, {"relaxed_in": "r2SCAN", "place": "the first atomic layer of NiGe", "sort": "in place of Ge", "height_over_the_boundary_A": 0.3, "neighbours": "1 Ni at 2.25 Å and 2 Ge at 2.35 to 2.40 Å", "replaces_atom": 101, "counts_as_the_interface": true, "energy_eV": {"r2SCAN": 0.0, "HSE06": 0.0}, "electron_barrier_shift_eV": {"r2SCAN": 0.01, "HSE06": 0.0}}, {"relaxed_in": "r2SCAN", "place": "the second atomic layer of NiGe", "sort": "in place of Ge", "height_over_the_boundary_A": 1.8, "neighbours": "4 Ni at 2.22 to 2.50 Å and 1 Ge at 2.42 Å", "replaces_atom": 87, "counts_as_the_interface": true, "energy_eV": {"r2SCAN": 0.17}, "electron_barrier_shift_eV": {"r2SCAN": 0.02}}, {"relaxed_in": "r2SCAN", "place": "the second atomic layer of NiGe", "sort": "in place of Ge", "height_over_the_boundary_A": 1.9, "neighbours": "4 Ni at 2.26 to 2.33 Å and 1 Ge at 2.32 Å", "replaces_atom": 88, "counts_as_the_interface": true, "energy_eV": {"r2SCAN": 0.21}, "electron_barrier_shift_eV": {"r2SCAN": -0.05}}, {"relaxed_in": "r2SCAN", "place": "the interior of NiGe", "sort": "in place of Ge", "height_over_the_boundary_A": 8.4, "neighbours": "6 Ni at 2.22 to 2.41 Å", "replaces_atom": 133, "counts_as_the_interface": false, "energy_eV": {"r2SCAN": 0.69, "HSE06": 0.88}}, {"relaxed_in": "r2SCAN", "place": "the interior of NiGe", "sort": "in place of Ge", "height_over_the_boundary_A": 8.4, "neighbours": "6 Ni at 2.24 to 2.39 Å", "replaces_atom": 134, "counts_as_the_interface": false, "energy_eV": {"r2SCAN": 0.76}}], "change_in_an_electrons_potential_energy": {"about": "In r²SCAN, with the dopant on that lowest site: the median over the other atoms in slices of 4 Å, against the deep atoms of Ge.", "height_over_the_boundary_A": [-29, -26, -22, -17, -14, -10, -6, -2, 2, 6, 10, 14, 17], "eV": [0.0, 0.0, 0.0, 0.0, 0.0, 0.0, 0.0, -0.01, 0.0, -0.01, -0.01, -0.01, -0.01]}, "structures": {"about": "Cartesian positions in Å, both relaxed in r²SCAN. The doped one has the lowest site at the interface, and began from PET-MAD's relaxed structure. Atoms count from 1.", "cell": [[8.0261, 0.0, 0.0], [0.0, 8.0261, 0.0], [0.0, 0.0, 61.1142]], "boundary_z": 37.95, "held_atoms": [1, 2, 8, 9, 15, 16, 22, 23, 29, 30, 31, 32, 33, 34, 35, 36, 144, 145, 148, 149, 151, 152, 153, 154, 168, 169, 172, 173, 175, 176, 177, 178], "clean": ["Ge 3.985 5.715 7.808", "Ge 5.991 2.055 9.137", "Ge 5.990 4.057 10.553", "Ge 7.996 8.018 11.969", "Ge 7.996 1.998 13.388", "Ge 1.976 6.015 14.808", "Ge 1.975 8.021 16.228", "Ge 3.984 1.701 7.810", "Ge 5.990 6.068 9.138", "Ge 5.990 0.044 10.553", "Ge 7.996 4.005 11.969", "Ge 7.996 6.011 13.388", "Ge 1.976 2.002 14.808", "Ge 1.975 4.008 16.229", "Ge 7.997 5.714 7.810", "Ge 1.977 2.055 9.137", "Ge 1.977 4.057 10.553", "Ge 3.983 8.018 11.969", "Ge 3.983 1.998 13.388", "Ge 5.989 6.015 14.808", "Ge 5.988 8.021 16.229", "Ge 7.997 1.702 7.808", "Ge 1.979 6.068 9.137", "Ge 1.977 0.044 10.552", "Ge 3.983 4.005 11.969", "Ge 3.983 6.011 13.388", "Ge 5.989 2.002 14.808", "Ge 5.988 4.008 16.228", "H 3.984 4.208 7.546", "H 3.985 6.365 6.424", "H 3.985 2.345 6.423", "H 3.983 0.193 7.555", "H 7.997 6.357 6.423", "H 7.998 4.206 7.557", "H 7.997 2.353 6.425", "H 7.997 0.195 7.545", "Ge 3.982 4.007 17.649", "Ge 3.981 6.013 19.071", "Ge 5.987 1.998 20.492", "Ge 5.987 4.005 21.912", "Ge 7.994 8.017 23.334", "Ge 7.992 1.996 24.757", "Ge 1.972 6.005 26.178", "Ge 1.973 8.015 27.591", "Ge 3.988 4.002 29.017", "Ge 3.981 8.020 17.650", "Ge 3.981 2.000 19.071", "Ge 5.987 6.012 20.492", "Ge 5.986 8.018 21.915", "Ge 7.991 4.004 23.335", "Ge 7.992 6.010 24.756", "Ge 1.973 2.000 26.177", "Ge 1.970 4.002 27.607", "Ge 3.969 8.012 29.023", "Ge 7.994 4.007 17.650", "Ge 7.994 6.013 19.071", "Ge 1.974 1.999 20.492", "Ge 1.973 4.005 21.915", "Ge 3.978 8.017 23.335", "Ge 3.979 1.997 24.756", "Ge 5.986 6.013 26.178", "Ge 5.983 8.015 27.607", "Ge 7.982 3.999 29.023", "Ge 7.995 8.020 17.649", "Ge 7.994 2.000 19.071", "Ge 1.974 6.011 20.492", "Ge 1.974 8.018 21.912", "Ge 3.981 4.004 23.334", "Ge 3.979 6.009 24.757", "Ge 5.985 1.992 26.178", "Ge 5.986 4.002 27.591", "Ge 8.001 8.015 29.017", "Ge 3.977 6.003 30.444", "Ge 5.981 1.965 31.864", "Ge 5.987 4.000 33.226", "Ge 0.027 -0.008 34.689", "Ge 7.961 1.966 36.166", "Ge 1.948 5.581 37.628", "Ge 3.978 1.997 30.438", "Ge 5.988 6.033 31.862", "Ge 5.971 8.010 33.342", "Ge 7.919 3.984 34.728", "Ge 8.013 6.022 36.116", "Ge 2.004 2.338 37.580", "Ni 1.621 3.924 39.402", "Ni 3.011 1.467 39.757", "Ge 3.442 7.171 39.843", "Ge 3.871 3.699 39.835", "Ni 1.663 7.897 41.412", "Ni 1.603 3.942 43.043", "Ni 3.154 1.412 42.972", "Ni 3.164 5.394 41.358", "Ge 0.844 5.525 41.235", "Ge 3.316 7.098 43.036", "Ge 3.941 3.741 43.020", "Ge 1.482 2.252 41.350", "Ni 1.658 7.904 44.644", "Ni 3.160 5.394 44.689", "Ge 0.808 5.582 44.674", "Ge 1.494 2.205 44.670", "Ge 5.664 3.999 38.279", "Ge 7.990 1.990 30.444", "Ge 1.968 5.978 31.864", "Ge 1.974 8.013 33.226", "Ge 4.040 4.005 34.689", "Ge 3.948 5.979 36.166", "Ge 5.961 1.568 37.628", "Ge 7.991 6.010 30.438", "Ge 1.975 2.020 31.862", "Ge 1.958 3.997 33.342", "Ge 3.906 7.997 34.728", "Ge 4.000 2.009 36.116", "Ge 6.017 6.352 37.580", "Ni 5.634 7.937 39.402", "Ni 7.024 5.480 39.757", "Ge 7.455 3.158 39.843", "Ge 7.885 7.712 39.835", "Ni 5.676 3.884 41.412", "Ni 5.616 7.955 43.043", "Ni 7.167 5.425 42.972", "Ni 7.177 1.381 41.358", "Ge 4.857 1.512 41.235", "Ge 7.329 3.085 43.036", "Ge 7.954 7.754 43.020", "Ge 5.495 6.265 41.350", "Ni 5.671 3.891 44.644", "Ni 7.173 1.381 44.689", "Ge 4.821 1.569 44.674", "Ge 5.507 6.218 44.670", "Ge 1.651 8.012 38.279", "Ni 5.644 7.931 46.319", "Ni 7.140 5.427 46.346", "Ge 7.312 3.100 46.333", "Ge 7.992 7.752 46.331", "Ni 5.672 3.890 48.016", "Ni 5.629 7.937 49.647", "Ni 7.141 5.429 49.650", "Ni 7.174 1.380 47.969", "Ge 4.839 1.558 47.992", "Ge 7.332 3.082 49.636", "Ge 7.960 7.753 49.637", "Ge 5.490 6.231 47.989", "Ni 5.668 3.887 51.264", "Ni 5.629 7.942 52.956", "Ni 7.132 5.433 52.956", "Ni 7.174 1.377 51.282", "Ge 4.840 1.564 51.323", "Ge 7.310 3.095 52.956", "Ge 7.966 7.765 52.956", "Ge 5.484 6.222 51.320", "Ni 5.661 3.897 54.614", "Ni 7.165 1.387 54.614", "Ge 4.827 1.565 54.614", "Ge 5.484 6.234 54.614", "Ni 1.631 3.918 46.319", "Ni 3.127 1.414 46.346", "Ge 3.299 7.114 46.333", "Ge 3.979 3.739 46.331", "Ni 1.659 7.903 48.016", "Ni 1.616 3.924 49.647", "Ni 3.128 1.416 49.650", "Ni 3.161 5.393 47.969", "Ge 0.826 5.571 47.992", "Ge 3.319 7.095 49.636", "Ge 3.947 3.740 49.637", "Ge 1.477 2.218 47.989", "Ni 1.655 7.900 51.264", "Ni 1.616 3.929 52.956", "Ni 3.119 1.419 52.956", "Ni 3.161 5.390 51.282", "Ge 0.827 5.577 51.323", "Ge 3.296 7.108 52.956", "Ge 3.953 3.752 52.956", "Ge 1.471 2.209 51.320", "Ni 1.648 7.910 54.614", "Ni 3.151 5.400 54.614", "Ge 0.814 5.578 54.614", "Ge 1.470 2.221 54.614"], "doped": ["Ge 3.985 5.715 7.828", "Ge 5.991 2.055 9.157", "Ge 5.991 4.059 10.573", "Ge 7.998 8.028 11.990", "Ge 7.998 2.010 13.410", "Ge 1.979 6.033 14.831", "Ge 1.979 8.041 16.252", "Ge 3.984 1.701 7.830", "Ge 5.990 6.068 9.158", "Ge 5.991 0.046 10.573", "Ge 7.998 4.015 11.991", "Ge 7.998 6.023 13.410", "Ge 1.979 2.020 14.831", "Ge 1.979 4.028 16.253", "Ge 7.998 5.714 7.830", "Ge 1.977 2.055 9.157", "Ge 1.978 4.059 10.573", "Ge 3.985 8.028 11.991", "Ge 3.985 2.010 13.411", "Ge 5.992 6.033 14.831", "Ge 5.992 8.041 16.253", "Ge 7.997 1.702 7.828", "Ge 1.979 6.068 9.157", "Ge 1.978 0.046 10.573", "Ge 3.985 4.015 11.991", "Ge 3.985 6.023 13.410", "Ge 5.992 2.020 14.831", "Ge 5.992 4.028 16.252", "H 3.984 4.208 7.566", "H 3.985 6.365 6.444", "H 3.985 2.345 6.443", "H 3.983 0.193 7.575", "H 7.997 6.357 6.443", "H 7.998 4.206 7.577", "H 7.997 2.353 6.445", "H 7.998 0.195 7.565", "Ge 3.986 4.033 17.674", "Ge 3.986 6.040 19.096", "Ge 5.993 2.032 20.518", "Ge 5.994 4.040 21.939", "Ge 8.001 8.058 23.361", "Ge 8.000 2.039 24.785", "Ge 1.981 6.055 26.205", "Ge 1.982 8.065 27.620", "Ge 3.996 4.056 29.046", "Ge 3.986 8.046 17.675", "Ge 3.986 2.028 19.096", "Ge 5.993 6.046 20.518", "Ge 5.993 8.054 21.941", "Ge 7.998 4.045 23.364", "Ge 7.999 6.054 24.784", "Ge 1.982 2.048 26.206", "Ge 1.980 4.053 27.633", "Ge 3.975 8.068 29.057", "Ge 7.999 4.033 17.674", "Ge 8.000 6.041 19.097", "Ge 1.980 2.034 20.518", "Ge 1.980 4.040 21.943", "Ge 3.986 8.060 23.362", "Ge 3.990 2.041 24.786", "Ge 5.993 6.064 26.206", "Ge 5.994 8.065 27.643", "Ge 7.993 4.065 29.050", "Ge 7.999 8.046 17.675", "Ge 7.999 2.028 19.096", "Ge 1.980 6.045 20.519", "Ge 1.981 8.054 21.939", "Ge 3.990 4.045 23.363", "Ge 3.987 6.055 24.783", "Ge 5.996 2.040 26.211", "Ge 5.995 4.057 27.620", "Ge 8.014 8.070 29.053", "Ge 3.988 6.056 30.474", "Ge 5.990 2.029 31.888", "Ge 5.995 4.061 33.255", "Ge 0.030 0.034 34.709", "Ge 8.010 2.007 36.175", "Ge 1.944 5.612 37.640", "Ge 3.980 2.056 30.472", "Ge 6.000 6.089 31.888", "Ge 5.980 8.071 33.357", "Ge 7.915 4.047 34.771", "Ge 7.972 6.082 36.178", "Ge 2.057 2.355 37.570", "Ni 1.658 3.900 39.386", "Ni 3.055 1.496 39.743", "Ge 3.428 7.172 39.839", "Ge 3.943 3.733 39.855", "Ni 1.655 7.870 41.398", "Ni 1.595 3.933 43.016", "Ni 3.138 1.408 42.927", "Ni 3.140 5.396 41.338", "Ge 0.806 5.468 41.184", "Ge 3.304 7.084 43.029", "Ge 3.917 3.736 43.030", "Ge 1.455 2.236 41.307", "Ni 1.660 7.893 44.646", "Ni 3.146 5.385 44.699", "Ge 0.805 5.565 44.670", "Ge 1.502 2.198 44.659", "S 5.551 4.343 38.259", "Ge 7.994 2.058 30.465", "Ge 1.995 6.040 31.917", "Ge 1.984 8.098 33.252", "Ge 4.073 4.068 34.752", "Ge 3.885 6.103 36.124", "Ge 6.132 1.598 37.790", "Ge 8.015 6.068 30.482", "Ge 1.968 2.099 31.891", "Ge 1.977 4.057 33.406", "Ge 3.923 8.136 34.744", "Ge 4.132 2.085 36.231", "Ge 5.899 6.604 37.542", "Ni 5.623 7.918 39.499", "Ni 6.958 5.336 39.714", "Ge 7.418 2.992 39.638", "Ge 7.864 7.621 39.859", "Ni 5.701 3.827 41.488", "Ni 5.614 7.926 43.052", "Ni 7.170 5.395 42.967", "Ni 7.189 1.340 41.388", "Ge 4.873 1.511 41.258", "Ge 7.362 3.047 43.037", "Ge 7.958 7.713 43.028", "Ge 5.489 6.214 41.369", "Ni 5.670 3.868 44.618", "Ni 7.173 1.360 44.687", "Ge 4.809 1.548 44.659", "Ge 5.502 6.193 44.666", "Ge 1.628 8.039 38.313", "Ni 5.640 7.915 46.305", "Ni 7.137 5.412 46.343", "Ge 7.311 3.088 46.320", "Ge 7.990 7.737 46.330", "Ni 5.671 3.879 48.011", "Ni 5.626 7.933 49.644", "Ni 7.140 5.421 49.647", "Ni 7.170 1.370 47.956", "Ge 4.838 1.548 47.986", "Ge 7.328 3.071 49.632", "Ge 7.955 7.750 49.636", "Ge 5.490 6.222 47.986", "Ni 5.669 3.884 51.265", "Ni 5.629 7.942 52.956", "Ni 7.132 5.433 52.956", "Ni 7.174 1.372 51.286", "Ge 4.841 1.560 51.321", "Ge 7.310 3.095 52.956", "Ge 7.966 7.765 52.956", "Ge 5.485 6.220 51.320", "Ni 5.661 3.897 54.614", "Ni 7.165 1.387 54.614", "Ge 4.827 1.565 54.614", "Ge 5.484 6.234 54.614", "Ni 1.629 3.907 46.329", "Ni 3.123 1.406 46.349", "Ge 3.294 7.105 46.336", "Ge 3.980 3.725 46.326", "Ni 1.655 7.894 48.018", "Ni 1.615 3.916 49.644", "Ni 3.129 1.408 49.649", "Ni 3.165 5.380 47.970", "Ge 0.825 5.563 47.991", "Ge 3.321 7.088 49.633", "Ge 3.949 3.733 49.639", "Ge 1.473 2.206 47.993", "Ni 1.656 7.894 51.259", "Ni 1.616 3.929 52.956", "Ni 3.119 1.420 52.956", "Ni 3.159 5.388 51.281", "Ge 0.824 5.573 51.320", "Ge 3.297 7.108 52.956", "Ge 3.953 3.752 52.956", "Ge 1.470 2.204 51.320", "Ni 1.648 7.910 54.614", "Ni 3.152 5.400 54.614", "Ge 0.814 5.578 54.614", "Ge 1.471 2.221 54.614"]}, "notes_on_the_results": {"warnings": ["In r²SCAN the Fermi level of the clean and doped cells lies at or past a band edge of Ge. Carriers then limit the shift, which depends on the method's gap and the slab's thickness.", "In r²SCAN a site about halfway to the interior of Ge differs from the like site there by −0.11 eV, so that reference depends on its depth or its neighbours."]}, "run_times": ["r²SCAN relaxation in our DFT code, 39 runs (178 to 179 atoms): 524 to 1,738 s each on 16 vCPUs (AMD EPYC, Intel Xeon).", "search of the dopant's sites with the learned potential PET-MAD (178 atoms): 880 s on 16 vCPUs (AMD EPYC).", "r²SCAN single point in our DFT code, 12 runs (2 to 178 atoms): 5 to 276 s each on 16 vCPUs (AMD EPYC).", "r²SCAN single point in our DFT code, 16 runs (178 atoms): 256 to 612 s each on 32 vCPUs (AMD EPYC).", "HSE06 single point in our DFT code, 10 runs (178 atoms): 350 to 608 s each on 32 vCPUs (AMD EPYC).", "r²SCAN relaxation in our DFT code, 5 runs (356 atoms): 485 to 1,447 s each on 32 vCPUs (AMD EPYC).", "r²SCAN single point in our DFT code, 4 runs (356 atoms): 541 to 686 s each on 60 vCPUs (Intel Xeon).", "r²SCAN band edges of a bulk crystal in our DFT code, 2 runs (2 atoms): 6 to 7 s each on 16 vCPUs (AMD EPYC).", "HSE06 band edges of a bulk crystal in our DFT code (2 atoms): 9 s on 16 vCPUs (AMD EPYC)."]}